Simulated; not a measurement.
{"formula": "Rb2Hg2SnBr8", "space_group": "C2/m", "property": "relaxed structure and formation energy", "method": {"name": "r²SCAN+rVV10", "program": "dft"}, "notes": ["The values with spin–orbit coupling rest on a further run, with no atom moved. All the others leave it out.", "The hull is built from a list of measured and predicted phases of these elements, in the same method. Most of those were relaxed by a learned potential and then loosely by DFT, which in a few left the potential's cell as it was.", "A label such as Br1 counts that element's sites, in the structure's order.", "Our list of phases has no other structure of this formula, so none was compared.", "The gap of a halide in r²SCAN+rVV10 is typically 25 to 35% too narrow, by our tests."], "caution": "Some of these results are doubtful; see the notes after them.", "values": {"formation_energy_eV_per_atom": -1.037, "energy_above_hull_meV_per_atom": 83, "cohesive_energy_eV_per_atom": 2.46, "band_gap_eV": 1.63, "gap_is_direct": false, "least_direct_gap_eV": 1.85, "density_g_per_cm3": 5.08, "volume_Å3_per_atom": 33.43, "magnetic_order": "none", "formation_energy_with_spin_orbit_eV_per_atom": -1.032, "band_gap_with_spin_orbit_eV": 1.63, "least_direct_gap_with_spin_orbit_eV": 1.84, "dimensions_of_bonding": 3, "is_polar": false, "nearest_neighbours_Å": {"Hg–Br": 2.47, "Sn–Br": 2.9, "Rb–Br": 3.47}, "neighbours": {"Rb": "10 Br at 3.47 to 4.00 Å", "Hg": "4 Br (1 at 2.47, 1 at 2.50 and 2 at 3.06 Å, the nearest two 172° apart) [HgBr₄, with angles of 81, 90, 97 and 172°; 1 more Br at 3.52 Å]", "Sn": "6 Br (4 at 2.90 and 2 at 3.17 Å) [SnBr₆ octahedron, angles 81 to 99°]", "Br1": "1 Hg at 2.50 Å, 1 Sn at 3.17 Å (Hg–Br–Sn 80°) and 2 Rb at 4.00 Å", "Br2": "1 Hg at 2.47 Å and 2 Rb at 3.47 and 3.70 Å", "Br3": "1 Sn at 2.90 Å, 1 Hg at 3.06 Å (Sn–Br–Hg 77°) and 3 Rb (1 at 3.54, 1 at 3.55 and 1 at 3.59 Å)"}, "shortest_distances_of_other_pairs_Å": {"Hg–Sn": 3.7}, "lowest_mixture_of_other_formulas": [{"formula": "Rb2SnBr6", "space_group": "Fm-3m", "share_of_atoms": 0.692, "formation_energy_eV_per_atom": -1.399, "structure_is_from": "the Materials Project"}, {"formula": "HgBr", "space_group": "I4/mmm", "share_of_atoms": 0.308, "formation_energy_eV_per_atom": -0.492, "structure_is_from": "the Materials Project"}], "energy_above_that_mixture_meV_per_atom": 83}, "structure": {"cell": {"a": 12.003, "b": 7.66, "c": 9.76, "beta": 104.41}, "sites": [["Rb", "4i", 0.4112, 0, 0.1713], ["Hg", "4i", 0.1468, 0, 0.3815], ["Sn", "2a", 0, 0, 0], ["Br", "4i", 0.0676, 0, 0.7056], ["Br", "4i", 0.3534, 0, 0.502], ["Br", "8j", 0.1619, 0.2586, 0.1483]], "relaxed_in": "r²SCAN+rVV10", "before_relaxation": {"source": "a calculated one, made by putting other elements into a structure from the Materials Project or the Crystallography Open Database and relaxing it with the learned potential PET-OMat", "space_group": "C2/m", "cell": {"a": 12.807, "b": 8.025, "c": 10.82, "beta": 108.12}, "sites": [["Rb", "4i", 0.4123, 0, 0.1654], ["Hg", "4i", 0.1588, 0, 0.3453], ["Sn", "2a", 0, 0, 0], ["Br", "4i", 0.0497, 0, 0.7314], ["Br", "4i", 0.3549, 0, 0.4823], ["Br", "8j", 0.1602, 0.255, 0.1381]]}}, "notes_on_the_results": {"notes": ["DFT reaches this structure both by itself and after a learned potential has taken the relaxation's first steps. No distortion of lower symmetry was looked for, except any that an order of spins or orbitals brings, so the crystal may be unstable against one.", "The crystal's relaxation moved far from the starting structure.", "Through its 4 Br, Hg shares a face with 1 Sn. Through its 6 Br, Sn shares faces with 2 Hg. That count leaves out Rb.", "The formation energy is relative to bcc Rb, solid Hg, grey Sn and solid Br₂.", "No moments survive from a start with parallel spins.", "The band gap is indirect, from a point near k = (0.02, 0.42, 0.5) to Γ. The least direct gap lies at a point near k = (0.12, 0.38, −0.38). Here k is in the reciprocal axes of the conventional cell."], "on_the_method": {"known_error": "On compounds with a large volume per atom in our tests, it missed measured formation enthalpies by 0.06 eV per atom and volumes by 1.7% on average. Its competing phases and elements may have used any of our builds. Put on one zero, their energies agreed within 0.13 meV per atom in nine of ten, but about one magnetic run in fifty ended in another state."}}, "run_times": {"relaxation_and_ground_state": ["The learned potential PET-MAD, first guess at the structure, which DFT may not use (13 atoms): 15 s on 4 vCPUs (AMD EPYC).", "r²SCAN+rVV10 single point, 3 runs (13 atoms): from 5 s (18 k-points) to 10 s (18 k-points, spin-polarised) on 4 vCPUs (AMD EPYC), summing to 25 s.", "r²SCAN+rVV10 single point (13 atoms, 96 k-points): 9 s on 16 vCPUs (Intel Xeon).", "r²SCAN+rVV10 relaxation, 3 runs (13 atoms): from 3 s (18 k-points, 2 steps) to 7 s (15 k-points, 8 steps) on 16 vCPUs (AMD EPYC), summing to 16 s.", "r²SCAN+rVV10 single point with band energies, 3 runs (13 atoms, 24 k-points): from 5 s (bands at 43 k-points) to 36 s (bands at 79 k-points) on 16 vCPUs, summing to 48 s.", "r²SCAN+rVV10+SOC single point with band energies (13 atoms, 18 k-points, bands at 12 k-points): 7 s on 16 vCPUs (AMD EPYC).", "Together these used 24 vCPU-minutes."]}}